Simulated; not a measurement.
{"formula": "CaAg4In", "space_group": "F-43m", "property": "relaxed structure and formation energy", "method": {"name": "r²SCAN", "program": "dft", "known_error": "On alloys and other crystals with few anions or none in our tests, it missed measured formation enthalpies by 0.05 eV per atom and volumes by 1.5% on average. Its competing phases and elements may have used one too. Put on one zero, their energies agreed within 0.13 meV per atom in nine of ten, but about one magnetic run in fifty ended in another state."}, "notes": ["A learned potential took the relaxation's first steps, and DFT finished it. No distortion of lower symmetry was looked for, except any that an order of spins or orbitals brings, so the crystal may be unstable against one.", "The hull is built from a list of measured and predicted phases of these elements, in the same method. Most of those were relaxed by a learned potential and then loosely by DFT, which in a few left the potential's cell as it was.", "In our tests the cohesive energies of 22 transition metals missed by 0.4 eV per atom on average, and a compound carries its elements' errors in proportion.", "The states at the Fermi level are averaged over about 0.1 eV.", "The formation energy is relative to fcc Ca, fcc Ag and tetragonal In.", "Our list of phases has no other structure of this formula, so none was compared."], "values": {"formation_energy_eV_per_atom": -0.229, "energy_above_hull_meV_per_atom": 2, "cohesive_energy_eV_per_atom": 2.89, "band_gap_eV": 0.0, "states_at_fermi_level_per_eV_per_atom": 0.4, "unenhanced_sommerfeld_coefficient_mJ_per_K2_per_mol_of_atoms": 0.95, "density_g_per_cm3": 7.95, "volume_Å3_per_atom": 20.42, "magnetic_order": "none", "dimensions_of_bonding": 3, "is_polar": false, "nearest_neighbours_Å": {"Ag–Ag": 2.78, "Ag–In": 3.27, "Ca–Ag": 3.27}, "neighbours": {"Ca": "12 Ag at 3.27 Å and 4 In at 3.41 Å", "Ag": "6 Ag (3 at 2.78 and 3 at 2.79 Å), 3 In at 3.27 Å and 3 Ca at 3.27 Å [icosahedron]", "In": "12 Ag at 3.27 Å and 4 Ca at 3.41 Å"}, "lowest_mixture_of_other_formulas": [{"formula": "Ca2Ag7", "space_group": "Cmcm", "share_of_atoms": 0.375, "formation_energy_eV_per_atom": -0.218, "structure_is_from": "the Materials Project"}, {"formula": "Ag", "share_of_atoms": 0.375}, {"formula": "CaIn2", "space_group": "P6_3/mmc", "share_of_atoms": 0.25, "formation_energy_eV_per_atom": -0.594, "structure_is_from": "the Materials Project"}], "energy_above_that_mixture_meV_per_atom": 2}, "structure": {"cell": {"a": 7.884}, "sites": [["Ca", "4a", 0, 0, 0], ["Ag", "16e", 0.6248, 0.6248, 0.6248], ["In", "4c", 0.25, 0.25, 0.25]], "relaxed_in": "r²SCAN", "before_relaxation": {"source": "a calculated one from the Alexandria database", "space_group": "F-43m", "cell": {"a": 7.973}, "sites": [["Ca", "4a", 0, 0, 0], ["Ag", "16e", 0.6248, 0.6248, 0.6248], ["In", "4c", 0.25, 0.25, 0.25]]}}, "notes_on_the_results": {"notes": ["The relaxed crystal is itself among the listed phases, one built by analogy.", "No lower state came from starting with parallel or opposed spins."]}, "run_times": {"relaxation_and_ground_state": ["The learned potential PET-MAD, first guess at the structure, which DFT may not use (6 atoms): 10 s on 4 vCPUs (Intel Xeon).", "r²SCAN single point, 9 runs: from 6 s (6 atoms, 7×7×7 k-mesh, light settings) to 31 s (12 atoms, 216 k-points, spin-polarised, light settings) on 4 vCPUs (AMD EPYC), summing to 1.7 min.", "r²SCAN single point (12 atoms, 256 k-points, spin-polarised, light settings): 15 s on 16 vCPUs (AMD EPYC).", "r²SCAN relaxation (6 atoms, 7×7×7 k-mesh, 4 steps): 11 s on 4 vCPUs (AMD EPYC).", "r²SCAN single point with band energies (6 atoms, 7×7×7 k-mesh, bands at 72 k-points): 16 s on 4 vCPUs (AMD EPYC).", "Together these used 13 vCPU-minutes."]}}